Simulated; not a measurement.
{"formula": "BaAu2O4", "space_group": "I4_1/a", "property": "point defect", "of": {"defect": "F on O's site"}, "method": {"name": "HSE06 supercell at one k-point, with the atoms held where r²SCAN left them after a search in PBEsol, and corrected for its size", "program": "VASP 6.6.1, with our DFT code for the band gap and the permittivities, and pydefect 0.10.1 for the correction", "known_error": "Twenty donors' levels were 0.13 eV from measured ones on average, but the eight deeper than 0.1 eV were 0.3 off and the worst 1.2."}, "notes": ["Charges from +1 to −3 were calculated, in a supercell of 70 atoms whose images lie 10.3 Å apart. There, at one mean-value k-point, away from Γ, VASP relaxed 21 defect structures with PBEsol, and then, with r²SCAN, the best at each charge that the defect held. A relaxation stops, often at its first step in the second functional, once it is predicted to gain under 4 meV more in the first or 8 meV in the second, and that gain is counted. One that runs out of steps may have up to 50 meV left. The size correction (after Kumagai and Oba) uses a static permittivity of 9.5 to 11.4 by axis.", "The study in r²SCAN has these doubts. A charge more negative than −1 would be unusual for this defect, and isn't counted. Its last electrons may be trapped on the host's atoms beside it. Whether a charge more negative than −1 is stable isn't known, since that turns on an energy that this method can't give. The hybrid ran only on its structures, so a level beside a charge of −2 isn't settled here either.", "Only the nearest neighbours are listed, so longer bonds may be left out.", "The remaining notes are on the crystal's structure and ground state.", "In our tests on compounds of Rh, Ir, Pd, Pt or Au with oxygen or a halogen, the gap in r²SCAN was typically 30 to 50% narrower than HSE06's, which may itself be too wide."], "caution": "Some of these results are doubtful; see the notes after them.", "structure": {"origin_choice": 2, "cell": {"a": 6.472, "c": 10.27}, "sites": [["Ba", "4a", 0, 0.25, 0.125], ["Au", "8d", 0, 0, 0.5], ["O", "16f", 0.1491, 0.0153, 0.3291]], "relaxed_in": "r²SCAN", "starting_structure": "a measured one from the Crystallography Open Database"}, "values": {"host_band_gap_eV": 3.1, "stable_charges": null, "transition_levels": [{"charges": "+1/0", "above_valence_band_eV": 1.7, "below_conduction_band_eV": 1.39}]}, "ground_state": {"method": "r²SCAN", "program": "our DFT code", "energy_above_hull_meV_per_atom": 0, "magnetic_order": "none"}, "notes_on_the_results": {"notes": ["VASP then ran HSE06 on five of the defect's structures and on the perfect cell, with the atoms held. Those are the states that were stable in r²SCAN or might become so, and the hybrid hasn't tested any other charge. The valence-band top is the perfect cell's highest level, moved by r²SCAN's step from its k-point to the true top, and the gap of 3.1 eV is HSE06's by our DFT code. These values leave out spin–orbit coupling, which narrows the ground state's gap by 0.09 eV.", "At a charge of −1 it was run only without spin, between two states that have spin. So a lower state there may have been missed, and the level that skips it isn't settled.", "As the Fermi level rises through the gap, the defect's charge seems to go from +1 to 0, then −2. (+1/0) lies 1.70 eV above the valence-band top and 1.39 eV below the conduction-band bottom. (0/−2) isn't settled, and came out 2.66 eV above the valence-band top and 0.44 eV below the conduction-band bottom. It takes more than one electron at once (negative U), and there the charge −1 lies 0.11 eV higher.", "Counting from the valence-band top, the study from r²SCAN's energies, in the same gap, has (+1/0) at 1.76 eV; (0/−1) at 2.51 eV; (−1/−2) at 2.72 eV. Not all of that study's levels are settled.", "At a charge of +1, it has 2 Au at 2.10 Å and 2 Ba at 2.83 to 2.88 Å, where O had 2 Au at 2.01 Å and 2 Ba at 2.77 Å. At a charge of 0, with one unpaired electron and 80% of the atoms' spin on one Au and one O, it has 2 Au at 2.04 to 2.48 Å and 2 Ba at 2.64 to 2.76 Å, where O had 2 Au at 2.01 Å and 2 Ba at 2.77 Å, and lies 0.4 Å off the site. At a charge of −2, with one unpaired electron and 60% of the atoms' spin on one Au and one O, it has 2 Ba at 2.41 to 2.48 Å, 2 Au at 2.44 to 2.72 Å and 3 O at 2.64 to 2.91 Å, where O had 2 Au at 2.01 Å, 1 O at 2.73 Å and 2 Ba at 2.77 Å (of which 1 Au is now 2.99 Å away), and lies 1.3 Å off the site.", "In r²SCAN another spin lay about as low at a charge of −1. The hybrid wasn't run with that spin, so such a charge may be more stable than it seems here.", "HSE06 often makes so wide a gap too narrow, by a few tenths of an eV or, in the widest, by over 2 eV, so levels may lie further from one edge or both than is given, and one just inside the true gap may be missed."]}, "run_times": {"this_property": ["Our DFT code, r²SCAN single point (14 atoms, 4×4×4 k-mesh): 10 s on 4 vCPUs (AMD EPYC).", "Our DFT code, HSE06 single point with band energies (14 atoms, 4×4×4 k-mesh, bands at 2 k-points): 59 s on 16 vCPUs (AMD EPYC).", "Our DFT code, r²SCAN single point with band energies (14 atoms, 5×5×5 k-mesh, bands at 4 k-points): 13 s on 4 vCPUs (AMD EPYC).", "Our DFT code, r²SCAN DFPT Γ-point phonons, permittivity and Born charges with their ground state (14 atoms, 75 k-points, further k-points of its own for the field's response): 1.7 min on 4 vCPUs (Intel Xeon Platinum 8375C).", "pydefect, finite-size charge corrections, 27 runs: 2 to 4 s each on 4 vCPUs (AMD EPYC), summing to 65 s.", "Its runs, timed or not, include those on the perfect crystal, and the semilocal search for the defect's structures."]}}